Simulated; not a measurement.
{"formula": "YbMn2SbO6", "space_group": "P2_1/c", "property": "relaxed structure and formation energy", "method": {"name": "r²SCAN+U (U = 1.7 eV on Mn)", "program": "dft", "known_error": "On oxides and halides with a U in our tests, it missed measured formation enthalpies by 0.03 eV per atom and volumes by 1% on average."}, "notes": ["The values with spin–orbit coupling rest on a further run, with no atom moved and the spins started along c. All the others leave it out.", "The hull is built from a list of measured and predicted phases of these elements, in the same method. Most of those were relaxed by a learned potential and then loosely by DFT, which in a few left the potential's cell as it was.", "The energies of the metals with a U, and of O₂, F₂ and Cl₂, each have a shift that is fitted to measured formation enthalpies.", "A label such as O1 counts that element's sites, in the structure's order.", "The formation energy is relative to fcc Yb, Mn's fitted energy, rhombohedral Sb and O₂'s fitted energy.", "Our list of phases has no other structure of this formula, so none was compared.", "r²SCAN binds trivalent Yb too weakly, by about 0.6 eV for each Yb atom beyond its usual error, and divalent YbCl₂ by 0.4, in our tests against measurement. It also puts Yb's filled 4f levels too high, which narrows the gap of a compound of divalent Yb or closes it.", "Beside the open 4f shell of trivalent Ce, Eu or Yb, the gap in r²SCAN+U usually opens at the 4f levels, and was 4 to 8 times too narrow in our tests on five oxides.", "r²SCAN+U can choose the wrong magnetic order, or give one to a crystal that really has none."], "values": {"formation_energy_eV_per_atom": -2.301, "energy_above_hull_meV_per_atom": 40, "band_gap_eV": 0.6, "gap_is_direct": false, "least_direct_gap_eV": 0.64, "density_g_per_cm3": 6.98, "volume_Å3_per_atom": 11.91, "magnetic_order": "antiferromagnetic", "kind_of_order_is_decided_in_this_method": true, "net_moment_μB_per_formula_unit": 0.0, "formation_energy_with_spin_orbit_eV_per_atom": -2.308, "band_gap_with_spin_orbit_eV": 0.59, "dimensions_of_bonding": 3, "is_polar": false, "nearest_neighbours_Å": {"Sb–O": 1.97, "Mn–O": 2.11, "Yb–O": 2.17}, "neighbours": {"Yb": "6 O (2 at 2.17, 2 at 2.24 and 2 at 2.27 Å) [YbO₆ octahedron, angles 83 to 97°]", "Mn": "8 O (4 at 2.11 to 2.22 and 4 at 2.67 to 2.95 Å) [2 more O at 3.45 to 3.53 Å]", "Sb": "6 O (2 at 1.97, 2 at 1.99 and 2 at 2.02 Å) [SbO₆ octahedron]", "O1": "1 Sb at 2.02 Å, 2 Mn at 2.15 and 2.22 Å and 1 Yb at 2.27 Å", "O2": "1 Sb at 1.97 Å, 3 Mn (1 at 2.12, 1 at 2.68 and 1 at 2.83 Å) and 1 Yb at 2.17 Å", "O3": "1 Sb at 1.99 Å, 3 Mn (1 at 2.11, 1 at 2.67 and 1 at 2.95 Å) and 1 Yb at 2.24 Å"}, "shortest_distances_of_other_pairs_Å": {"Yb–Mn": 3.2, "Mn–Sb": 3.28, "Mn–Mn": 3.85, "Yb–Sb": 3.88}, "lowest_mixture_of_other_formulas": [{"formula": "Yb3Mn2Sb3O14", "space_group": "C2/m", "share_of_atoms": 0.508, "formation_energy_eV_per_atom": -2.476, "structure_is_by_analogy": true}, {"formula": "Mn3O4", "space_group": "I4_1/amd", "share_of_atoms": 0.359, "formation_energy_eV_per_atom": -2.061}, {"formula": "Yb3SbO7", "space_group": "Cmcm", "share_of_atoms": 0.113, "formation_energy_eV_per_atom": -3.046, "structure_is_by_analogy": true}, {"formula": "Sb", "share_of_atoms": 0.021}], "energy_above_that_mixture_meV_per_atom": 40}, "structure": {"cell": {"a": 5.42, "b": 5.554, "c": 9.58, "beta": 124.31}, "sites": [["Yb", "2a", 0, 0, 0], ["Mn", "4e", 0.2439, 0.0383, 0.7419], ["Sb", "2d", 0.5, 0, 0.5], ["O", "4e", 0.1411, 0.0831, 0.2676], ["O", "4e", 0.247, 0.667, 0.0563], ["O", "4e", 0.4208, 0.1977, 0.08]], "relaxed_in": "r²SCAN+U (U = 1.7 eV on Mn)", "before_relaxation": {"source": "a calculated one from the Open Quantum Materials Database", "space_group": "P2_1/c", "cell": {"a": 5.274, "b": 5.583, "c": 9.48, "beta": 123.11}, "sites": [["Yb", "2a", 0, 0, 0], ["Mn", "4e", 0.2265, 0.0529, 0.716], ["Sb", "2d", 0.5, 0, 0.5], ["O", "4e", 0.1269, 0.1266, 0.2815], ["O", "4e", 0.2252, 0.6637, 0.0424], ["O", "4e", 0.4482, 0.2224, 0.1194]]}}, "notes_on_the_results": {"notes": ["DFT reaches this structure both by itself and after a learned potential has taken the relaxation's first steps. No distortion of lower symmetry was looked for, except any that an order of spins or orbitals brings, so the crystal may be unstable against one.", "Through its 6 O, Yb shares faces with 2 Mn, edges with 4 Mn, and corners with 2 Mn and 6 Sb. Through its 8 O, Mn shares faces with 1 Yb and 1 Sb, edges with 2 Yb, 4 Mn and 2 Sb, and corners with 1 Yb, 6 Mn and 1 Sb. Through its 6 O, Sb shares faces with 2 Mn, edges with 4 Mn, and corners with 6 Yb and 2 Mn.", "Occupations of the d shells' natural orbitals, out of 1 for each spin, with U = 1.7 eV on Mn: Mn, majority 1.00, 0.99 × 3, 0.98 and minority 0.08 × 2, 0.04, 0.03 × 2.", "The band gap is indirect, from the zone-boundary point k = (0, 0.5, 0.5) to the zone-boundary point k = (0.5, 0.5, 0). The least direct gap lies at a point near k = (0.29, 0.3, 0.04). Here k is in the reciprocal axes of the conventional cell."]}, "run_times": {"relaxation_and_ground_state": ["The learned potential PET-OMat, first guess at the structure, which DFT may not use (20 atoms): 12 s on 4 vCPUs (AMD EPYC).", "r²SCAN+U single point, 4 runs (20 atoms, 36 k-points, spin-polarised): 3.6 to 6.8 min each on 4 vCPUs (Intel Xeon), summing to 19 min.", "r²SCAN+U single point, 25 runs (spin-polarised): from 30 s (20 atoms, 72 k-points, light settings) to 7.0 min (20 atoms, 192 k-points) on 16 vCPUs, summing to 58 min.", "r²SCAN+U search for the lowest filling of the orbitals, 2 runs (20 atoms, 12 k-points, spin-polarised, light settings): 68 s to 9.7 min each on 4 vCPUs (Intel Xeon).", "r²SCAN+U relaxation, 2 runs (20 atoms, spin-polarised): 2.3 min (72 k-points, 7 steps) and 6.5 min (75 k-points, 8 steps) on 16 vCPUs.", "r²SCAN+U single point with band energies, 4 runs (20 atoms, spin-polarised): from 79 s (60 k-points, bands at 19 k-points) to 7.0 min (168 k-points, bands at 281 k-points) on 16 vCPUs, summing to 16 min.", "r²SCAN+U+SOC single point with band energies (20 atoms, 60 k-points, bands at 19 k-points): 11 min on 16 vCPUs (Intel Xeon).", "Together these used 27 vCPU-hours."]}}